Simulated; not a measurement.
{"formula": "LiCe(BH4)3Cl", "space_group": "I-43m", "property": "magnetic ground state among collinear orders", "method": {"name": "r²SCAN", "program": "dft", "known_error": "On compounds of Ce, Yb and the actinides in our tests, it told rightly whether a magnet has a net moment or is an antiferromagnet in 29 of 41, and gave moments to 30 of 43 that have no magnetic order. Its competing phases and elements may have used any of our builds. Put on one zero, their energies agreed within 0.13 meV per atom in nine of ten, but about one magnetic run in fifty ended in another state."}, "notes": ["The moments are spins alone, and a site's is that within a sphere whose radius is about 0.4 of its atom's shortest bond.", "r²SCAN leaves the 4f electron of trivalent Ce at the Fermi level, which can make an insulator a metal. A partly filled 4f shell has several states in r²SCAN, and a calculation can end in one that is up to 0.1 eV per atom above the lowest.", "The moment on Ce is the spin alone, without the orbital moment, which opposes the spin and is usually larger."], "caution": "Some of these results are doubtful; see the notes after them.", "structure": {"cell": {"a": 11.734}, "sites": [["Li", "2a", 0, 0, 0], ["Li", "6b", 0, 0.5, 0.5], ["Ce", "8c", 0.1521, 0.1521, 0.1521], ["B", "24g", 0.1215, 0.1215, 0.3684], ["H", "24g", 0.1139, 0.1139, 0.4704], ["H", "24g", 0.194, 0.194, 0.3458], ["H", "48h", 0.0321, 0.1521, 0.3226], ["Cl", "8c", 0.3933, 0.3933, 0.3933]], "relaxed_in": "r²SCAN", "starting_structure": "a calculated one from the Open Quantum Materials Database"}, "values": {"magnetic_order": "ferromagnetic", "kind_of_order_is_decided_in_this_method": false, "net_moment_μB_per_formula_unit": 1.0, "magnetisation_T": 0.058, "site_moments_μB": {"Ce": 0.92}, "list_of_orders": [{"order": "parallel spins", "energy_meV_per_magnetic_atom": 0}, {"order": "spins opposed in none of the Ce–Ce pairs at 5.05 Å and all at 6.71 Å", "energy_meV_per_magnetic_atom": 0.0}, {"order": "spins opposed in half of the Ce–Ce pairs at 5.05 Å and half at 6.71 Å", "energy_meV_per_magnetic_atom": 0.2}, {"order": "spins opposed in 2/3 of the Ce–Ce pairs at 5.05 Å and 1/3 at 6.71 Å", "energy_meV_per_magnetic_atom": 0.2}]}, "ground_state": {"method": "r²SCAN", "program": "dft", "energy_above_hull_meV_per_atom": 27}, "notes_on_the_results": {"notes": ["By their coarse meshes of k-points, the list's energies can be several meV off.", "The lowest orders that were compared lie within 1 meV per magnetic atom of each other, so in this method the crystal would order only below about 10 K, if at all, unless other pairs of spins couple more strongly.", "The magnetic order is undecided, since the lowest states are too close to rank with confidence. One of them has opposed spins and no net moment, and the values are for another.", "This is the lowest state found from six collinear starts. The list's distances and energies, per Ce, are from rougher runs with fewer k-points, on the structure relaxed from parallel spins. With the full k-points, and relaxed only where that promised a gain, the best other state lies within 0.1 meV per Ce of it. The list leaves out further states, from +0.2 up.", "Beside the open 4f shell of trivalent Ce, the gap in r²SCAN usually opens at the 4f levels, and one of this size was typically a third of HSE06's in our tests."]}}